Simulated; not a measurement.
{"series": "The resistance of the Σ43 (556)[1-10] symmetric tilt boundary in cubic conductors", "what_changes": "the conductor, and with it any crystal structure and the boundary's lowest form, such as which element lies on its plane", "about": "These values are gathered from the members' own records, and the series may have further members that aren't given here. A pair of members is compared in the methods that have both. The methods disagree on it if two put it in opposite orders, each by more than any stated margin, and it's otherwise too close to tell if one is within that margin. Signs are counted likewise. A percentage is null where the mean size is within the margin. Agreement between methods doesn't show that they're right.", "quantities": [{"quantity": "the specific resistance at 300 K, in fΩ m²", "methods_and_checks": [{"for": ["Mo (bcc)", "Nb (bcc)"], "about": "Landauer transmission from plane-wave DFT, in r²SCAN, PBEsol and LAK (the meta-GGA of Lebeda, Aschebrock and Kümmel), across one flat, ordered boundary that r²SCAN relaxed from potentials' proposals. The resistance leaves out the perfect crystals' ballistic one. This method missed its lab check. As a share of what measured polycrystals show for each boundary crossed, which is itself uncertain by up to twofold, the median resistance of clean coincidence boundaries was about 90% in Al, 20% in Cu and 20% in Ni. Against less certain measurements it was about 50% in Au and 80% in Mo. Aluminium's coherent twin resisted 9 times as much as in its one measurement, in each of two programs. Earlier studies by this method missed too, as real boundaries in bulk metals resisted more than the calculated ones."}, {"for": ["Ta (bcc)", "W (bcc)"], "about": "Landauer transmission from plane-wave DFT, in r²SCAN, PBEsol, LAK (the meta-GGA of Lebeda, Aschebrock and Kümmel) and PBEsol+SOC (with spin–orbit coupling), across one flat, ordered boundary that r²SCAN relaxed from potentials' proposals. The resistance leaves out the perfect crystals' ballistic one. This method missed its lab check. As a share of what measured polycrystals show for each boundary crossed, which is itself uncertain by up to twofold, the median resistance of clean coincidence boundaries was about 90% in Al, 20% in Cu and 20% in Ni. Against less certain measurements it was about 50% in Au and 80% in Mo. Aluminium's coherent twin resisted 9 times as much as in its one measurement, in each of two programs. Earlier studies by this method missed too, as real boundaries in bulk metals resisted more than the calculated ones."}, {"for": ["V (bcc)"], "about": "The resistance leaves out the perfect crystals' ballistic one. This method missed its lab check. As a share of what measured polycrystals show for each boundary crossed, which is itself uncertain by up to twofold, the median resistance of clean coincidence boundaries was about 90% in Al, 20% in Cu and 20% in Ni. Against less certain measurements it was about 50% in Au and 80% in Mo. Aluminium's coherent twin resisted 9 times as much as in its one measurement, in each of two programs. Earlier studies by this method missed too, as real boundaries in bulk metals resisted more than the calculated ones."}], "members": [{"member": "Mo (bcc)", "note": "In the transmission's longer slab r²SCAN leaves a force of 0.11 eV/Å on a relaxed atom.", "r²SCAN": 0.703, "PBEsol": 0.672, "LAK": 0.742}, {"member": "Nb (bcc)", "note": "A lower candidate was set aside, since its grains had distorted to their middles or its relaxation hadn't ended. In the transmission's longer slab r²SCAN leaves a force of 0.11 eV/Å on a relaxed atom.", "r²SCAN": 0.472, "PBEsol": 0.465, "LAK": 0.48}, {"member": "Ta (bcc)", "note": "Few or none of the search's random starts led straight to this form, so a lower one may well exist. A lower candidate was set aside, since its grains had distorted to their middles or its relaxation hadn't ended. The bicrystal in which it was searched was distorted even in its grains' middles, so thicker grains may have another form. In the transmission's longer slab r²SCAN leaves a force of 0.14 eV/Å on a relaxed atom.", "r²SCAN": 1.22, "PBEsol": 1.12, "LAK": 1.37, "PBEsol+SOC": 1.13}, {"member": "V (bcc)"}, {"member": "W (bcc)", "note": "In the transmission's longer slab r²SCAN leaves a force of 0.17 eV/Å on a relaxed atom.", "r²SCAN": 1.23, "PBEsol": 1.11, "LAK": 1.57, "PBEsol+SOC": 1.33}]}]}